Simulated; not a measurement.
{"formula": "NpS2I2", "space_group": "C2/m", "property": "orbital make-up of the electronic states", "method": {"name": "r²SCAN+rVV10, with Löwdin's projections of the states", "program": "our DFT code", "known_error": "In our tests on 61 crystals, our DFT code and VASP agreed within 0.05 eV on a centre and 1 point on a share nine times in ten, but another choice of orbitals often changes a share by 10 to 60% of itself, and typically moves a centre by 0.1 eV, or by 0.3 for an early metal's d and 0.7 for a metal's p."}, "notes": ["Our DFT code projects the states on free atoms' orbitals, made orthogonal by Löwdin's method, and our own script averages over energy, so counts and shares are approximate.", "A shell's centre is the mean energy of the middle 80% of its filled states, over all its element's atoms, and its marks are the means around their 10% and 90% points. Its count includes its share of the bonds, so a formally empty shell has one too.", "Energies are from the valence-band top, and states are counted down to −12 eV, or −17 for Np 6d, S 3p and I 5p. A shell may have gaps between its marks, so its centre is a mean and needn't be a level. Weight in a distant band can pull a mark far out, and the centre too.", "In reality the 5f states of Np are much changed by spin–orbit coupling and by correlation, which are left out, so their figures are only a rough guide.", "The shares of the highest filled and the lowest empty state are means over any states that are degenerate with them. Those within 0.3 eV can differ, since a flatter band nearby can outweigh that state.", "The rest of the states lies in shells that aren't named, such as most elements' outer s, or in no orbital, as between the atoms. Most metals' empty p shells aren't projected on, so their neighbours' counts and shares take in part of that weight.", "The d shell of Np is wide enough to take in part of the neighbours' states, so its weight in the filled states can be too high.", "These states are calculated without spin–orbit coupling, which would split I 5p.", "The remaining notes are on the crystal's structure and ground state.", "A partly filled 5f shell has several states in r²SCAN, and a calculation can end in one that is up to 0.1 eV per atom above the lowest, with another gap and another ranking of the magnetic orders.", "The ground state's moments on neptunium are the spins alone, without the orbital moments that spin–orbit coupling brings. The real moments on neptunium, and their order, may be quite different, or they may vanish.", "r²SCAN puts the filled 5f levels of neptunium too high and the empty ones too low, so the real gap may be much wider than r²SCAN's, as it was by 1.5 to 2 eV in our tests of three dioxides.", "With spin–orbit coupling a gap in r²SCAN+rVV10 is usually too narrow, so it needn't be nearer the real one than the gap without.", "r²SCAN+rVV10 can choose the wrong magnetic order, or give one to a crystal that really has none."], "caution": "The crystal's structure or ground state is in some doubt; see the notes after the results.", "structure": {"cell": {"a": 7.586, "b": 12.998, "c": 7.496, "beta": 111.23}, "sites": [["Np", "4g", 0, 0.1422, 0], ["S", "4i", 0.1098, 0, 0.2914], ["S", "4i", 0.2853, 0, 0.1381], ["I", "8j", 0.2488, 0.1854, 0.7502]], "relaxed_in": "r²SCAN+rVV10", "starting_structure": "a calculated one from the Alexandria database"}, "values": {"filled_shells": {"Np 6d": {"electrons_per_atom": 2.3, "centre_eV": null, "lower_mark_eV": null, "upper_mark_eV": -1.1}, "Np 5f": {"electrons_per_atom": 4.0, "centre_eV": -0.77, "lower_mark_eV": -2.0, "upper_mark_eV": -0.2}, "S 3p": {"electrons_per_atom": 4.1, "centre_eV": -2.97, "lower_mark_eV": null, "upper_mark_eV": -0.6}, "I 5p": {"electrons_per_atom": 5.2, "centre_eV": -1.75, "lower_mark_eV": -3.0, "upper_mark_eV": -0.7}}, "shares_within_0.3_eV_of_the_valence_band_top_percent": {"Np 5f": 54, "I 5p": 23, "S 3p": 19, "Np 6d": 3, "the rest": 1}, "shares_within_0.3_eV_of_the_conduction_band_bottom_percent": {"Np 5f": 81, "S 3p": 10, "I 5p": 4, "Np 6d": 4, "the rest": 1}, "shares_of_the_highest_filled_state_percent": {"Np 5f": 55, "I 5p": 27, "S 3p": 14, "Np 6d": 3, "the rest": 1}, "shares_of_the_lowest_empty_state_percent": {"Np 5f": 75, "S 3p": 15, "Np 6d": 5, "I 5p": 4, "the rest": 1}}, "ground_state": {"method": "r²SCAN+rVV10", "program": "our DFT code", "energy_above_hull_meV_per_atom": 11, "magnetic_order": "antiferromagnetic"}, "notes_on_the_results": {"notes": ["Part of Np 6d lies far down, among the s bands, which pull its lower mark down to −12.3 eV, and can pull its centre too, which comes out at −3.93 eV, so neither is given as a value.", "Part of S 3p lies far down, among the s bands, which pull its lower mark down to −5.5 eV, so that isn't given as a value.", "The remaining notes are on the crystal's structure and ground state.", "In its magnetic order, a distortion shifts atoms by up to 0.02 Å, which is averaged out in the structure that is given."]}, "run_times": {"this_property": ["Our DFT code, r²SCAN+rVV10 single point with density of states (20 atoms, 48 k-points, 280-point k-mesh for the density of states, spin-polarised): 14 min on 16 vCPUs (Intel Xeon)."]}}